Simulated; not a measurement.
{"formula": "La2YPt4Ga3", "space_group": "P-4m2", "property": "relaxed structure and formation energy", "method": {"name": "r²SCAN", "program": "our DFT code", "known_error": "On alloys and other crystals with few anions or none in our tests, it missed measured formation enthalpies by 0.05 eV per atom and volumes by 1.5% on average. Its competing phases and elements may have used any of our builds. Put on one zero, their energies agreed within 0.13 meV per atom in nine of ten, but about one magnetic run in fifty ended in another state."}, "notes": ["A learned potential took the relaxation's first steps, and DFT finished it. No distortion of lower symmetry was looked for, except any that an order of spins or orbitals brings, so the crystal may be unstable against one.", "The values with spin–orbit coupling rest on a further run, with no atom moved. All the others leave it out. In our tests on six compounds, our DFT code and VASP differed by 0.01 eV per atom on average in the coupling's effect on the formation energy.", "The hull is built from a list of measured and predicted phases of these elements, in the same method. Most of those were relaxed by a learned potential and then loosely by DFT, which in a few left the potential's cell as it was.", "In our tests the cohesive energies of 22 transition metals missed by 0.4 eV per atom on average, and a compound carries its elements' errors in proportion.", "The states at the Fermi level are averaged over about 0.1 eV.", "A label such as Pt1 counts that element's sites, in the structure's order.", "The formation energy is relative to double hcp La, hcp Y (ferromagnetic in r²SCAN, unlike the real metal; the moments lower that metal by about 40 meV per Y atom), fcc Pt and α-Ga.", "Our list of phases has no other structure of this formula, so none was compared."], "structure": {"cell": {"a": 4.313, "c": 11.248}, "sites": [["La", "2g", 0, 0.5, 0.2709], ["Y", "1a", 0, 0, 0], ["Pt", "1c", 0.5, 0.5, 0.5], ["Pt", "1d", 0, 0, 0.5], ["Pt", "2g", 0, 0.5, 0.8421], ["Ga", "1b", 0.5, 0.5, 0], ["Ga", "2g", 0, 0.5, 0.6192]], "relaxed_in": "r²SCAN", "before_relaxation": {"source": "a calculated one from the Alexandria database", "space_group": "P-4m2", "cell": {"a": 4.325, "c": 11.378}, "sites": [["La", "2g", 0, 0.5, 0.2711], ["Y", "1a", 0, 0, 0], ["Pt", "1c", 0.5, 0.5, 0.5], ["Pt", "1d", 0, 0, 0.5], ["Pt", "2g", 0, 0.5, 0.8418], ["Ga", "1b", 0.5, 0.5, 0], ["Ga", "2g", 0, 0.5, 0.62]]}}, "values": {"formation_energy_eV_per_atom": -1.08, "energy_above_hull_meV_per_atom": 77, "cohesive_energy_eV_per_atom": 5.4, "band_gap_eV": 0.0, "states_at_fermi_level_per_eV_per_atom": 0.58, "unenhanced_sommerfeld_coefficient_mJ_per_K2_per_mol_of_atoms": 1.36, "density_g_per_cm3": 10.76, "volume_Å3_per_atom": 20.92, "magnetic_order": "none", "formation_energy_with_spin_orbit_eV_per_atom": -1.061, "band_gap_with_spin_orbit_eV": 0.0, "states_at_fermi_level_with_spin_orbit_per_eV_per_atom": 0.58, "dimensions_of_bonding": 3, "is_polar": false, "nearest_neighbours_Å": {"Pt–Ga": 2.51, "Y–Pt": 2.79, "La–Ga": 3.29}, "neighbours": {"La": "6 Ga (4 at 3.29 and 2 at 3.73 Å), 8 Pt (4 at 3.30 and 4 at 3.36 Å) and 2 Y at 3.73 Å", "Y": "4 Pt at 2.79 Å, 4 Ga at 3.05 Å and 4 La at 3.73 Å [distorted cuboctahedron]", "Pt1 and Pt2": "4 Ga at 2.54 Å, 4 Pt at 3.05 Å and 4 La at 3.36 Å [distorted cuboctahedron]", "Pt3": "3 Ga (1 at 2.51 and 2 at 2.79 Å), 2 Y at 2.79 Å and 4 La at 3.30 Å", "Ga1": "4 Pt at 2.79 Å, 4 Y at 3.05 Å and 4 La at 3.73 Å [distorted cuboctahedron]", "Ga2": "5 Pt (1 at 2.51 and 4 at 2.54 Å) and 4 La at 3.29 Å"}, "lowest_mixture_of_other_formulas": [{"formula": "La2Pt3Ga2", "space_group": "Cmcm", "share_of_atoms": 0.7, "formation_energy_eV_per_atom": -1.138, "structure_is_from": "Alexandria"}, {"formula": "YPtGa", "space_group": "Pnma", "share_of_atoms": 0.3, "formation_energy_eV_per_atom": -1.203, "structure_is_from": "the Materials Project"}], "energy_above_that_mixture_meV_per_atom": 77}, "notes_on_the_results": {"notes": ["No lower state came from starting with parallel or opposed spins."]}, "run_times": {"relaxation_and_ground_state": ["The learned potential PET-MAD, first guess at the structure, which DFT may not use (10 atoms): 14 s on 4 vCPUs (AMD EPYC).", "Our DFT code, r²SCAN single point, 8 runs: from 11 s (10 atoms, 144 k-points, light settings) to 2.3 min (20 atoms, 72 k-points, spin-polarised, light settings) on 4 vCPUs (Intel Xeon), summing to 5.7 min.", "Our DFT code, r²SCAN single point, 2 runs (20 atoms, 72 k-points, spin-polarised, light settings): 15 to 46 s each on 16 vCPUs.", "Our DFT code, r²SCAN relaxation, 2 runs (10 atoms): 8 s (196 k-points, 5 steps) and 23 s (384 k-points, 4 steps) on 16 vCPUs.", "Our DFT code, r²SCAN single point with band energies (10 atoms, 256 k-points, bands at 121 k-points): 14 s on 16 vCPUs (Intel Xeon).", "Our DFT code, r²SCAN single point with density of states (10 atoms, 147 k-points, 1,176-point k-mesh for the density of states): 9 s on 16 vCPUs (AMD EPYC).", "Our DFT code, r²SCAN+SOC single point with density of states (10 atoms, 147 k-points, 1,176-point k-mesh for the density of states): 26 s on 16 vCPUs (AMD EPYC).", "Together these used 61 vCPU-minutes."]}}